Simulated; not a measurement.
{"formula": "Ag5Zn2Ga4", "space_group": "C2/m", "property": "relaxed structure and formation energy", "method": {"name": "r²SCAN", "program": "dft", "known_error": "On alloys and other crystals with few anions or none in our tests, it missed measured formation enthalpies by 0.05 eV per atom and volumes by 1.5% on average. Its competing phases and elements may have used any of our builds. Put on one zero, their energies agreed within 0.13 meV per atom in nine of ten, but about one magnetic run in fifty ended in another state."}, "notes": ["A learned potential took the relaxation's first steps, and DFT finished it. No distortion of lower symmetry was looked for, except any that an order of spins or orbitals brings, so the crystal may be unstable against one.", "The hull is built from a list of measured and predicted phases of these elements, in the same method. Most of those were relaxed by a learned potential and then loosely by DFT, which in a few left the potential's cell as it was.", "In our tests the cohesive energies of 22 transition metals missed by 0.4 eV per atom on average, and a compound carries its elements' errors in proportion.", "The states at the Fermi level are averaged over about 0.1 eV.", "A label such as Ag1 counts that element's sites, in the structure's order.", "The formation energy is relative to fcc Ag, hcp Zn and α-Ga.", "Our list of phases has no other structure of this formula, so none was compared."], "structure": {"cell": {"a": 18.629, "b": 3.051, "c": 6.521, "beta": 94.21}, "sites": [["Ag", "2a", 0, 0, 0], ["Ag", "4i", 0.3175, 0, 0.5218], ["Ag", "4i", 0.3677, 0, 0.9715], ["Zn", "4i", 0.0855, 0, 0.6824], ["Ga", "4i", 0.2289, 0, 0.8273], ["Ga", "4i", 0.4569, 0, 0.6613]], "relaxed_in": "r²SCAN", "before_relaxation": {"source": "a calculated one from the Alexandria database", "space_group": "C2/m", "cell": {"a": 19.135, "b": 2.987, "c": 6.713, "beta": 94.38}, "sites": [["Ag", "2a", 0, 0, 0], ["Ag", "4i", 0.3178, 0, 0.525], ["Ag", "4i", 0.3673, 0, 0.971], ["Zn", "4i", 0.0855, 0, 0.6853], ["Ga", "4i", 0.2299, 0, 0.8241], ["Ga", "4i", 0.4544, 0, 0.661]]}}, "values": {"formation_energy_eV_per_atom": 0.025, "energy_above_hull_meV_per_atom": 54, "cohesive_energy_eV_per_atom": 2.58, "band_gap_eV": 0.0, "states_at_fermi_level_per_eV_per_atom": 0.25, "unenhanced_sommerfeld_coefficient_mJ_per_K2_per_mol_of_atoms": 0.6, "density_g_per_cm3": 8.53, "volume_Å3_per_atom": 16.8, "magnetic_order": "none", "dimensions_of_bonding": 3, "is_polar": false, "nearest_neighbours_Å": {"Ag–Ga": 2.68, "Ag–Zn": 2.7}, "neighbours": {"Ag1": "2 Zn at 2.70 Å, 4 Ga at 2.75 Å and 6 Ag (4 at 2.89 and 2 at 3.05 Å) [cuboctahedron]", "Ag2": "4 Ga (1 at 2.68, 1 at 2.69 and 2 at 2.82 Å), 2 Zn at 2.78 Å and 5 Ag (2 at 2.94, 1 at 3.01 and 2 at 3.05 Å)", "Ag3": "4 Ga (1 at 2.69, 1 at 2.71 and 2 at 2.76 Å), 2 Zn at 2.81 Å and 5 Ag (2 at 2.89, 1 at 3.01 and 2 at 3.05 Å)", "Zn": "5 Ag (1 at 2.70, 2 at 2.78 and 2 at 2.81 Å), 5 Ga (1 at 2.77, 2 at 2.78 and 2 at 2.83 Å) and 2 Zn at 3.05 Å [anticuboctahedron]", "Ga1": "6 Ag at 2.68 to 2.82 Å, 1 Zn at 2.77 Å and 4 Ga (2 at 2.79 and 2 at 3.05 Å)", "Ga2": "4 Ag (1 at 2.69, 1 at 2.71 and 2 at 2.75 Å), 3 Ga (1 at 2.74 and 2 at 3.05 Å) and 4 Zn (2 at 2.78 and 2 at 2.83 Å)"}, "lowest_mixture_of_other_formulas": [{"formula": "Ag4ZnGa", "space_group": "Pnma", "share_of_atoms": 0.57, "formation_energy_eV_per_atom": -0.036, "structure_is_from": "Alexandria"}, {"formula": "Ga", "share_of_atoms": 0.269}, {"formula": "Ag6Zn7", "space_group": "R-3m", "share_of_atoms": 0.161, "formation_energy_eV_per_atom": -0.052, "structure_is_from": "Alexandria"}], "energy_above_that_mixture_meV_per_atom": 54}, "notes_on_the_results": {"notes": ["No lower state came from starting with parallel spins."]}, "run_times": {"relaxation_and_ground_state": ["The learned potential PET-MAD, first guess at the structure, which DFT may not use (11 atoms): 9 s on 4 vCPUs (AMD EPYC).", "r²SCAN single point, 2 runs (11 atoms): 13 s (225 k-points, light settings) and 14 s (60 k-points, spin-polarised) on 4 vCPUs (AMD EPYC).", "r²SCAN single point, 3 runs (11 atoms): from 9 s to 11 s (both of those: 225 k-points, spin-polarised, light settings) on 16 vCPUs (AMD EPYC), summing to 31 s.", "r²SCAN relaxation, 2 runs (11 atoms, 6 steps): 14 s (225 k-points) and 24 s (480 k-points) on 16 vCPUs (AMD EPYC).", "r²SCAN single point with band energies (11 atoms, 270 k-points, bands at 354 k-points): 16 s on 16 vCPUs (AMD EPYC).", "Together these used 25 vCPU-minutes."]}}